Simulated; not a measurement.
{"material": "amorphous In₆₆Zn₃₄ oxide", "family": "amorphous oxide semiconductors", "design": {"base": "In", "second": "Zn", "second_percent": 34, "third": null, "third_percent": 0, "fourth": null, "fourth_percent": 0}, "nominal_atomic_percent": {"In": 28.33, "O": 57.08, "Zn": 14.59}, "method": "One cell of this glass, which learned potentials quenched from the melt and DFT then relaxed. One cell's values scatter about the glass's. Springs kept the hot anions from pairing. So fast a quench leaves more disorder than a real glass has, and the composition may really crystallise or unmix. VASP then calculated the cells in r²SCAN+rVV10 at one k-point, without spin. A cell counts as relaxed if no force is over 0.15 eV/Å. A learned potential proposes how the ions follow a strain or a field, and directions in which it slides are pinned. That can leave one cell's modulus a fifth too high. The moduli are Voigt's averages, an upper bound. Neighbours are counted within 1.32 times the cation's usual distance to its three nearest anions, and their means are over the cations. The mean bond length averages each kind of bond's median. The formation energy is from the elements' crystals and molecules, whose runs had their own cutoff and k-meshes, with no correction. The electrons' responses are plain r²SCAN's. The spectrum is of independent electrons on a finer mesh, with the empty bands raised by HSE06's shift. Tauc's line is fitted where α is 30,000 to 200,000 per cm, and no gap is given where it ends well below the cells' lowest transitions. The index is at 633 nm, from ε∞ in a finite field, with that spectrum's dispersion.", "check_against_measurements": {"summary": "Against measurements on dense films and bulk glasses of oxides and oxynitrides, this method's mean error, and its root-mean-square error in a change, were: density 1% low and 5% (45 cases); Young's modulus 18% low and 21% (29 cases); index 1% high and 3% (34 cases); dielectric constant κ 3% low and 37% (76 cases); Tauc gap 13% low and 23% (31 cases, and 1 with no value). Over amorphous materials of all sorts, they were 1% high and 2% for 50 bond lengths, and 1% high and 13% for 53 coordination numbers. No formation energy or thermal conductivity was compared.", "properties": {"density": {"bar": "met", "least_change_taken_as_resolved": "12%"}, "Young's modulus": {"bar": "missed, with an error in a change of 21% (23% among films), against a bar of 11% and 64% for predicting no change", "least_change_taken_as_resolved": "26%"}, "refractive index": {"bar": "missed, with an error in a change of 4.1% among films, against a bar of 3.5% and 19% for predicting no change", "least_change_taken_as_resolved": "7%"}, "dielectric constant κ": {"bar": "missed, with an error in a change of 37% (45% among films), against a bar of 15% and 90% for predicting no change", "least_change_taken_as_resolved": "57%"}, "mean bond length": {"bar": "missed, with an error in a change of 2.7% among films, against a bar of 2% and 22% for predicting no change", "least_change_taken_as_resolved": "4%"}, "mean coordination number": {"bar": "missed, with an error in a change of 13% (15% among films), against a bar of 10% and 69% for predicting no change", "least_change_taken_as_resolved": "17%"}}}, "atoms_in_the_cell": {"In": 28, "O": 56, "Zn": 14}, "density_g_per_cm3": 6.468, "youngs_modulus_gpa": 96.36, "mean_coordination": 4.952, "mean_bond_length_angstrom": 2.103, "formation_energy_ev_per_atom": -1.71, "bulk_modulus_gpa": 101.422, "shear_modulus_gpa": 35.911, "failures": [], "structure_from_the_learned_potential": {"cubic_cell_side_angstrom": 10.924, "positions_angstrom": {"In": [[10.616, 5.075, 0.385], [3.516, 0.6, 7.884], [3.824, 1.224, 0.283], [4.308, 7.036, 6.636], [9.464, 2.134, 1.421], [6.664, 0.1, 10.366], [7.343, 8.079, 4.254], [0.431, 1.739, 6.332], [7.121, 8.306, 7.709], [8.528, 1.999, 4.988], [2.039, 6.588, 9.704], [1.123, 10.028, 0.729], [1.092, 2.786, 9.621], [6.335, 3.744, 10.524], [5.445, 0.388, 4.973], [7.815, 5.294, 2.471], [1.145, 6.35, 6.174], [2.687, 9.763, 5.365], [3.261, 3.985, 7.237], [4.922, 9.691, 2.168], [7.562, 7.574, 0.234], [4.159, 8.926, 10.033], [0.751, 4.009, 3.87], [10.214, 9.187, 5.352], [4.877, 6.321, 1.781], [4.078, 4.201, 4.156], [2.016, 7.419, 3.189], [6.23, 2.929, 7.326]], "O": [[2.755, 7.637, 5.422], [2.671, 5.963, 7.741], [3.068, 5.232, 2.553], [3.986, 7.923, 2.764], [5.674, 0.653, 1.27], [5.204, 7.73, 8.427], [0.206, 10.304, 9.825], [7.011, 2.307, 9.172], [1.45, 1.882, 4.349], [9.157, 6.316, 1.223], [3.821, 6.816, 10.789], [8.125, 1.392, 3.01], [8.144, 7.192, 9.114], [2.289, 4.412, 5.283], [3.209, 10.105, 0.771], [0.107, 8.229, 7.032], [5.936, 9.023, 0.239], [8.551, 0.918, 10.857], [4.724, 3.168, 0.72], [6.311, 5.783, 0.139], [4.799, 5.002, 6.01], [0.566, 6.207, 4.103], [7.626, 3.473, 1.35], [5.83, 4.956, 3.271], [4.431, 10.167, 6.468], [10.536, 3.848, 2.136], [2.39, 2.076, 1.593], [0.915, 8.088, 1.519], [6.506, 9.959, 3.609], [1.055, 9.443, 4.129], [10.133, 3.159, 10.382], [7.545, 3.788, 5.976], [2.42, 8.571, 9.022], [0.025, 6.599, 9.934], [8.299, 5.985, 4.411], [10.049, 0.407, 5.129], [7.001, 1.113, 6.163], [4.782, 0.024, 9.455], [10.162, 3.289, 5.163], [8.24, 9.213, 6.179], [2.528, 1.383, 9.595], [4.919, 2.25, 3.818], [6.802, 7.271, 2.319], [8.752, 9.199, 0.914], [9.197, 8.829, 3.553], [1.685, 10.911, 6.914], [5.118, 4.309, 8.699], [1.424, 3.05, 7.623], [10.706, 0.361, 1.809], [9.619, 1.446, 7.587], [3.758, 10.693, 3.763], [10.382, 5.573, 7.091], [1.74, 4.545, 10.639], [7.786, 10.059, 8.841], [6.273, 7.318, 5.906], [4.332, 2.205, 6.829]], "Zn": [[6.567, 5.365, 5.213], [8.328, 10.376, 2.545], [5.126, 6.073, 9.469], [9.325, 10.102, 10.212], [0.955, 9.538, 8.242], [8.96, 2.043, 9.247], [2.919, 3.909, 1.131], [9.988, 7.964, 1.994], [8.371, 0.027, 7.169], [9.225, 4.92, 5.8], [0.414, 0.396, 3.583], [9.889, 6.9, 8.362], [6.225, 2.288, 2.288], [3.054, 1.51, 3.283]]}}, "structure_relaxed_by_dft": {"cubic_cell_side_angstrom": 10.887, "positions_angstrom": {"In": [[10.577, 5.07, 0.374], [3.511, 0.572, 7.853], [3.811, 1.219, 0.283], [4.279, 7.027, 6.625], [9.429, 2.13, 1.412], [6.649, 0.108, 10.336], [7.325, 8.059, 4.244], [0.442, 1.751, 6.297], [7.086, 8.283, 7.68], [8.498, 1.991, 4.968], [2.019, 6.582, 9.686], [1.121, 9.982, 0.722], [1.071, 2.75, 9.596], [6.314, 3.725, 10.495], [5.438, 0.383, 4.961], [7.79, 5.273, 2.473], [1.134, 6.319, 6.157], [2.684, 9.722, 5.327], [3.244, 3.973, 7.236], [4.926, 9.647, 2.167], [7.54, 7.54, 0.229], [4.146, 8.898, 10.008], [0.761, 4.008, 3.841], [10.189, 9.159, 5.316], [4.854, 6.289, 1.783], [4.057, 4.179, 4.163], [2.005, 7.381, 3.175], [6.202, 2.912, 7.3]], "O": [[2.733, 7.602, 5.396], [2.658, 5.954, 7.733], [3.023, 5.211, 2.568], [3.975, 7.891, 2.771], [5.655, 0.656, 1.274], [5.182, 7.714, 8.411], [0.22, 10.312, 9.781], [6.972, 2.279, 9.146], [1.466, 1.89, 4.332], [9.115, 6.289, 1.214], [3.797, 6.8, 10.774], [8.103, 1.392, 2.996], [8.092, 7.138, 9.07], [2.266, 4.41, 5.287], [3.203, 10.066, 0.778], [0.102, 8.197, 6.999], [5.929, 8.997, 0.244], [8.527, 0.91, 10.824], [4.696, 3.165, 0.724], [6.284, 5.759, 0.139], [4.776, 4.987, 6.007], [0.532, 6.194, 4.086], [7.601, 3.465, 1.345], [5.8, 4.927, 3.26], [4.433, 10.097, 6.446], [10.497, 3.842, 2.124], [2.356, 2.061, 1.573], [0.931, 8.025, 1.479], [6.503, 9.935, 3.605], [1.057, 9.411, 4.081], [10.078, 3.162, 10.345], [7.516, 3.771, 5.954], [2.413, 8.559, 8.983], [0.008, 6.623, 9.914], [8.272, 5.971, 4.403], [10.023, 0.41, 5.105], [6.981, 1.108, 6.156], [4.778, 0.024, 9.42], [10.13, 3.282, 5.126], [8.224, 9.171, 6.157], [2.527, 1.375, 9.553], [4.904, 2.241, 3.82], [6.774, 7.25, 2.319], [8.734, 9.159, 0.897], [9.176, 8.788, 3.529], [1.685, 10.877, 6.863], [5.092, 4.28, 8.677], [1.41, 3.046, 7.608], [10.663, 0.359, 1.788], [9.609, 1.445, 7.56], [3.759, 10.651, 3.746], [10.353, 5.529, 7.093], [1.72, 4.533, 10.587], [7.764, 10.014, 8.81], [6.238, 7.304, 5.887], [4.306, 2.185, 6.797]], "Zn": [[6.538, 5.358, 5.212], [8.325, 10.341, 2.517], [5.098, 6.052, 9.44], [9.304, 10.057, 10.159], [0.944, 9.523, 8.197], [8.925, 2.037, 9.209], [2.895, 3.904, 1.124], [9.969, 7.92, 1.983], [8.364, 0.02, 7.146], [9.194, 4.903, 5.786], [0.424, 0.409, 3.554], [9.847, 6.89, 8.329], [6.208, 2.284, 2.292], [3.055, 1.497, 3.257]]}}, "run_times": ["melt and quench on the learned potential PET-MAD-S 1.6 (with VASP's single points, to correct its pressure), 6 runs (98 to 100 atoms): 2,386 to 5,766 s each on 16 vCPUs (AMD EPYC, Intel Xeon).", "r²SCAN+rVV10 relaxation in VASP, 6 runs (98 to 100 atoms): 1,049 to 2,602 s each on 16 vCPUs (AMD EPYC).", "r²SCAN response to a field in VASP, 4 runs (98 to 100 atoms): 1,736 to 2,977 s each on 16 vCPUs (AMD EPYC, Intel Xeon).", "r²SCAN+rVV10 force constants in VASP, 4 runs (98 to 100 atoms): 1,342 to 2,053 s each on 16 vCPUs (AMD EPYC, Intel Xeon).", "r²SCAN+rVV10 elastic constants in VASP, 6 runs (98 to 100 atoms): 2,568 to 3,587 s each on 16 vCPUs (AMD EPYC, Intel Xeon).", "HSE06 levels in VASP, 4 runs (98 to 100 atoms): 275 to 454 s each on 16 vCPUs (AMD EPYC, Intel Xeon).", "r²SCAN optical spectrum in VASP, 4 runs (98 to 100 atoms): 1,182 to 2,256 s each on 16 vCPUs (AMD EPYC, Intel Xeon)."]}